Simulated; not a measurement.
{"formula": "C16H14F6N4O6S2Te2", "space_group": "P-1", "property": "orbital make-up of the electronic states", "method": {"name": "r²SCAN+rVV10, with Löwdin's projections of the states", "program": "our DFT code", "known_error": "In our tests on 61 crystals, our DFT code and VASP agreed within 0.05 eV on a centre and 1 point on a share nine times in ten, but another choice of orbitals often changes a share by 10 to 60% of itself, and typically moves a centre by 0.1 eV, or by 0.3 for an early metal's d and 0.7 for a metal's p."}, "notes": ["Our DFT code projects the states on free atoms' orbitals, made orthogonal by Löwdin's method, and our own script averages over energy, so counts and shares are approximate.", "A shell's centre is the mean energy of the middle 80% of its filled states, over all its element's atoms, and its marks are the means around their 10% and 90% points. Its count includes its share of the bonds, so a formally empty shell has one too.", "What a shell has below the lowest energy that is counted, as in the 2s bands of N, O and F, is left out, so its count can be short.", "Energies are from the valence-band top, and states are counted down to −12 eV, or −17 for Te 5s. A shell may have gaps between its marks, so its centre is a mean and needn't be a level. Weight in a distant band can pull a mark far out, and the centre too.", "The shares of the highest filled and the lowest empty state are means over any states that are degenerate with them. Those within 0.3 eV can differ, since a flatter band nearby can outweigh that state.", "The rest of the states lies in shells that aren't named, such as most elements' outer s, or in no orbital, as between the atoms.", "These states are calculated without spin–orbit coupling, which would split Te 5p."], "caution": "The crystal's structure or ground state is in some doubt; see the notes after the results.", "values": {"filled_shells": {"C 2p": {"electrons_per_atom": 2.6, "centre_eV": -5.12, "lower_mark_eV": -9.7, "upper_mark_eV": -1.2}, "H 1s": {"electrons_per_atom": 0.7, "centre_eV": -5.37, "lower_mark_eV": -9.2, "upper_mark_eV": -2.8}, "O 2p": {"electrons_per_atom": 4.8, "centre_eV": -3.11, "lower_mark_eV": -6.7, "upper_mark_eV": -1.0}, "N 2p": {"electrons_per_atom": 3.5, "centre_eV": -4.42, "lower_mark_eV": -8.7, "upper_mark_eV": -1.2}, "Te 5s": {"electrons_per_atom": 1.8, "centre_eV": -9.61, "lower_mark_eV": -13.0, "upper_mark_eV": -3.1}, "Te 5p": {"electrons_per_atom": 2.9, "centre_eV": -2.7, "lower_mark_eV": -7.0, "upper_mark_eV": -0.2}, "S 3p": {"electrons_per_atom": 1.4, "centre_eV": -6.31, "lower_mark_eV": -10.0, "upper_mark_eV": -4.5}, "F 2p": {"electrons_per_atom": 5.1, "centre_eV": -6.13, "lower_mark_eV": -9.6, "upper_mark_eV": -4.2}}, "shares_within_0.3_eV_of_the_valence_band_top_percent": {"C 2p": 51, "Te 5p": 29, "N 2p": 16, "O 2p": 2, "H 1s": 1, "the rest": 1}, "shares_within_0.3_eV_of_the_conduction_band_bottom_percent": {"C 2p": 39, "N 2p": 38, "Te 5p": 18, "H 1s": 2, "the rest": 3}, "shares_of_the_highest_filled_state_percent": {"C 2p": 58, "N 2p": 20, "Te 5p": 17, "H 1s": 2, "O 2p": 1, "F 2p": 1, "the rest": 1}, "shares_of_the_lowest_empty_state_percent": {"C 2p": 40, "N 2p": 36, "Te 5p": 17, "H 1s": 2, "O 2p": 1, "the rest": 3}}, "structure": {"cell": {"a": 6.647, "b": 7.967, "c": 11.062, "alpha": 101.56, "beta": 94.44, "gamma": 107.35}, "sites": [["C", "2i", -0.0018, 0.2099, 0.1968], ["C", "2i", 0.0469, 0.0809, 0.2547], ["C", "2i", 0.1001, 0.2556, 0.0908], ["C", "2i", 0.1902, 0.0017, 0.2096], ["C", "2i", 0.2428, 0.7278, 0.6603], ["C", "2i", 0.2464, 0.1674, 0.0457], ["C", "2i", 0.2899, 0.0454, 0.1054], ["C", "2i", 0.3186, 0.2289, 0.5604], ["H", "2i", 0.0294, 0.9535, 0.6669], ["H", "2i", 0.1234, 0.6902, 0.5775], ["H", "2i", 0.3387, 0.8698, 0.674], ["H", "2i", 0.2297, 0.9036, 0.2537], ["H", "2i", 0.3198, 0.199, 0.9653], ["H", "2i", 0.4024, 0.9773, 0.0745], ["H", "2i", 0.3451, 0.6443, 0.6478], ["O", "2i", 0.2806, 0.6759, 0.3447], ["O", "2i", 0.448, 0.2, 0.7811], ["O", "2i", 0.5023, 0.5025, 0.746], ["N", "2i", 0.05, 0.3789, 0.0428], ["N", "2i", 0.1376, 0.7029, 0.7692], ["Te", "2i", 0.1627, 0.5217, 0.879], ["S", "2i", 0.4787, 0.6767, 0.2989], ["F", "2i", 0.1249, 0.2263, 0.5896], ["F", "2i", 0.3074, 0.0591, 0.5078], ["F", "2i", 0.3629, 0.3288, 0.4766]], "relaxed_in": "r²SCAN+rVV10", "starting_structure": "a measured one from the Crystallography Open Database"}, "ground_state": {"method": "r²SCAN+rVV10", "program": "our DFT code", "energy_above_hull_meV_per_atom": 320, "magnetic_order": "none"}, "notes_on_the_results": {"notes": ["The remaining notes are on the crystal's structure and ground state.", "Its volume ends 8% smaller than in the measured structure from which it began. The calculation leaves out thermal and zero-point expansion.", "In our tests on crystals of molecules, so narrow a gap in r²SCAN+rVV10 was typically 25 to 40% narrower than HSE06's, which may itself be too narrow."]}, "run_times": {"this_property": ["Our DFT code, r²SCAN+rVV10 single point with density of states (50 atoms, 48 k-points, 432-point k-mesh for the density of states): 2.4 min on 16 vCPUs (AMD EPYC)."]}}